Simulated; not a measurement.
{"material": "amorphous GeMgO₃ on 4H-SiC", "family": "amorphous insulators on GaN and silicon carbide", "design": {"channel": "4H-SiC", "host": "Ge", "guest": "Mg", "share": 0.5, "nitrogen": 0}, "what": "one periodic stack of amorphous GeMgO₃ and 4H-SiC(0001), with two interfaces", "formula": "Mg22C120Ge22H24O78Si120", "method": "Quenched from the melt with the learned potential PET-MAD, and partly relaxed in r²SCAN with the channel's inner planes held. The barriers use this stack's line-up, HSE06 edges for the channel, and dielectric-dependent PBE0 edges for the vibrating glass. The channel is two mirrored halves, whose backs are capped with hydrogen and face each other across a gap.", "check_against_measurements": {"summary": "Barriers for holes were compared with 18 photoemission values from three groups, mostly of simple oxides on GaN. A change of insulator within one group's values was 0.63 eV off, against 1.03 eV for predicting no change, but among the metal oxides alone it was hardly better than predicting no change. Barriers for electrons failed the same check (1.6 eV off, no better than no change), and oxynitrides, the interface's own dipole and the other properties are unchecked.", "properties": {"barrier for holes": {"bar": "missed, with an error in a change of 0.63 eV, where 0.5 was allowed and predicting no change gives 1.03", "least_change_taken_as_resolved": "0.65 eV"}}, "failed": {"barrier for electrons": "an error in a change of 1.63 eV, against a bar of 0.50 and 1.60 for predicting no change"}}, "known_limit": "Against 12 measured cases on GaN and SiC, ten of this method's conduction edges were within about 0.8 eV, as often high as low. MgO's was about 3 eV too low, and that of an oxide of Al and Ti 1.5 eV too high. So a change in the barrier for electrons between insulators was no better than predicting none.", "caveats": ["By our own rule, a cell is partly crystallised if its cations' strongest Bragg peak is over half a perfect crystal's. Glassy ones have 0.15 to 0.4 of it, and some lie between.", "The hybrid's gaps of these glasses can miss those of real films by about 2 eV either way. Silica's is 9.9 eV against a measured 8.9 (Afanas'ev and Stesmans, 2000), and MgO's barriers on GaN are 2.3 eV for holes and 0.1 for electrons, against a measured 1.2 and 2.8 (Supardan and colleagues, 2019)."], "quench_ps": 14.1, "partly_crystallised": false, "strongest_bragg_peak_of_the_cations": 0.309, "barriers_ev": {"electrons": -0.28, "holes": 3.074}, "r2scan_gap_at_one_k_point_ev": 2.003, "largest_force_left_ev_angstrom": 0.039, "structure_from_learned_potential": {"lattice_angstrom": [[9.228, 5.328, 0.0], [-9.228, 5.328, 0.0], [0.0, 0.0, 45.132]], "sites_fractional": [["Si", 0.0022, 0.5057, 0.6081], ["Si", 0.1701, 0.8381, 0.6072], ["Si", 0.998, 0.0003, 0.6063], ["Si", 0.1645, 0.3317, 0.6056], ["Si", 0.3336, 0.6702, 0.6079], ["Si", 0.3351, 0.1661, 0.6065], ["Si", 0.4979, 0.5004, 0.6092], ["Si", 0.6644, 0.8335, 0.6076], ["Si", 0.5015, 0.0012, 0.6062], ["Si", 0.668, 0.3363, 0.6077], ["Si", 0.8294, 0.6649, 0.6088], ["Si", 0.8337, 0.1678, 0.6055], ["C", 0.1685, 0.6704, 0.5935], ["C", 0.3348, 0.0016, 0.5925], ["C", 0.1672, 0.1663, 0.5929], ["C", 0.3325, 0.5008, 0.5945], ["C", 0.4994, 0.8336, 0.5929], ["C", 0.5003, 0.3361, 0.5941], ["C", 0.6638, 0.6658, 0.5941], ["C", 0.8316, 0.9998, 0.5927], ["C", 0.6678, 0.1695, 0.5932], ["C", 0.8338, 0.5017, 0.5936], ["C", 0.9989, 0.8329, 0.5946], ["C", 0.0002, 0.3361, 0.5931], ["Si", 0.167, 0.6675, 0.5516], ["Si", 0.3334, 1.0, 0.551], ["Si", 0.1668, 0.1664, 0.5511], ["Si", 0.3336, 0.5004, 0.5518], ["Si", 0.4997, 0.8331, 0.5514], ["Si", 0.5003, 0.3344, 0.5518], ["Si", 0.6659, 0.666, 0.552], ["Si", 0.8326, 0.9995, 0.5511], ["Si", 0.6669, 0.1674, 0.5513], ["Si", 0.8334, 0.5004, 0.5518], ["Si", 0.9995, 0.8327, 0.5519], ["Si", 0.9999, 0.3341, 0.5512], ["C", 0.1667, 0.5, 0.5376], ["C", 0.3333, 0.8333, 0.5376], ["C", 0.1667, 1.0, 0.5376], ["C", 0.3333, 0.3333, 0.5376], ["C", 0.5, 0.6667, 0.5376], ["C", 0.5, 0.1667, 0.5376], ["C", 0.6667, 0.5, 0.5376], ["C", 0.8333, 0.8333, 0.5376], ["C", 0.6667, 1.0, 0.5376], ["C", 0.8333, 0.3333, 0.5376], ["C", 0.0, 0.6667, 0.5376], ["C", 0.0, 0.1667, 0.5376], ["Si", 0.1667, 0.5, 0.4956], ["Si", 0.3333, 0.8333, 0.4956], ["Si", 0.1667, 1.0, 0.4956], ["Si", 0.3333, 0.3333, 0.4956], ["Si", 0.5, 0.6667, 0.4956], ["Si", 0.5, 0.1667, 0.4956], ["Si", 0.6667, 0.5, 0.4956], ["Si", 0.8333, 0.8333, 0.4956], ["Si", 0.6667, 1.0, 0.4956], ["Si", 0.8333, 0.3333, 0.4956], ["Si", 0.0, 0.6667, 0.4956], ["Si", 0.0, 0.1667, 0.4956], ["C", 0.1667, 0.6667, 0.4817], ["C", 0.3333, 0.0, 0.4817], ["C", 0.1667, 0.1667, 0.4817], ["C", 0.3333, 0.5, 0.4817], ["C", 0.5, 0.8333, 0.4817], ["C", 0.5, 0.3333, 0.4817], ["C", 0.6667, 0.6667, 0.4817], ["C", 0.8333, 0.0, 0.4817], ["C", 0.6667, 0.1667, 0.4817], ["C", 0.8333, 0.5, 0.4817], ["C", 0.0, 0.8333, 0.4817], ["C", 0.0, 0.3333, 0.4817], ["Si", 0.1667, 0.6667, 0.4398], ["Si", 0.3333, 0.0, 0.4398], ["Si", 0.1667, 0.1667, 0.4398], ["Si", 0.3333, 0.5, 0.4398], ["Si", 0.5, 0.8333, 0.4398], ["Si", 0.5, 0.3333, 0.4398], ["Si", 0.6667, 0.6667, 0.4398], ["Si", 0.8333, 0.0, 0.4398], ["Si", 0.6667, 0.1667, 0.4398], ["Si", 0.8333, 0.5, 0.4398], ["Si", 0.0, 0.8333, 0.4398], ["Si", 0.0, 0.3333, 0.4398], ["C", 1.0, 0.5, 0.426], ["C", 0.1667, 0.8333, 0.426], ["C", 0.0, 0.0, 0.426], ["C", 0.1667, 0.3333, 0.426], ["C", 0.3333, 0.6667, 0.426], ["C", 0.3333, 0.1667, 0.426], ["C", 0.5, 0.5, 0.426], ["C", 0.6667, 0.8333, 0.426], ["C", 0.5, 1.0, 0.426], ["C", 0.6667, 0.3333, 0.426], ["C", 0.8333, 0.6667, 0.426], ["C", 0.8333, 0.1667, 0.426], ["Si", 1.0, 0.5, 0.384], ["Si", 0.1667, 0.8333, 0.384], ["Si", 0.0, 0.0, 0.384], ["Si", 0.1667, 0.3333, 0.384], ["Si", 0.3333, 0.6667, 0.384], ["Si", 0.3333, 0.1667, 0.384], ["Si", 0.5, 0.5, 0.384], ["Si", 0.6667, 0.8333, 0.384], ["Si", 0.5, 1.0, 0.384], ["Si", 0.6667, 0.3333, 0.384], ["Si", 0.8333, 0.6667, 0.384], ["Si", 0.8333, 0.1667, 0.384], ["C", 0.1667, 0.6667, 0.3701], ["C", 0.3333, 0.0, 0.3701], ["C", 0.1667, 0.1667, 0.3701], ["C", 0.3333, 0.5, 0.3701], ["C", 0.5, 0.8333, 0.3701], ["C", 0.5, 0.3333, 0.3701], ["C", 0.6667, 0.6667, 0.3701], ["C", 0.8333, 0.0, 0.3701], ["C", 0.6667, 0.1667, 0.3701], ["C", 0.8333, 0.5, 0.3701], ["C", 0.0, 0.8333, 0.3701], ["C", 0.0, 0.3333, 0.3701], ["H", 0.1667, 0.6667, 0.3464], ["H", 0.3333, 0.0, 0.3464], ["H", 0.1667, 0.1667, 0.3464], ["H", 0.3333, 0.5, 0.3464], ["H", 0.5, 0.8333, 0.3464], ["H", 0.5, 0.3333, 0.3464], ["H", 0.6667, 0.6667, 0.3464], ["H", 0.8333, 0.0, 0.3464], ["H", 0.6667, 0.1667, 0.3464], ["H", 0.8333, 0.5, 0.3464], ["H", 0.0, 0.8333, 0.3464], ["H", 0.0, 0.3333, 0.3464], ["Si", 0.0016, 0.4993, 0.9985], ["Si", 0.1664, 0.8328, 0.0014], ["Si", 0.0012, 0.9988, 0.9971], ["Si", 0.1659, 0.3303, 0.0019], ["Si", 0.3284, 0.6682, 0.0003], ["Si", 0.3337, 0.1724, 0.9992], ["Si", 0.502, 0.5008, 0.9996], ["Si", 0.6675, 0.8379, 0.9991], ["Si", 0.4982, 1.0, 0.9998], ["Si", 0.6667, 0.3358, 0.9997], ["Si", 0.8328, 0.6652, 0.9999], ["Si", 0.8345, 0.1705, 0.9998], ["C", 0.1647, 0.6663, 0.015], ["C", 0.3338, 0.0044, 0.0135], ["C", 0.1662, 0.1649, 0.0141], ["C", 0.3347, 0.5021, 0.013], ["C", 0.4988, 0.8336, 0.0136], ["C", 0.5003, 0.3353, 0.0141], ["C", 0.6662, 0.669, 0.0131], ["C", 0.8349, 0.0022, 0.0127], ["C", 0.6651, 0.1675, 0.0131], ["C", 0.8342, 0.4994, 0.0137], ["C", 0.9985, 0.8323, 0.0134], ["C", 0.0009, 0.3337, 0.0143], ["Si", 0.1659, 0.6662, 0.056], ["Si", 0.3337, 0.0013, 0.0556], ["Si", 0.1662, 0.1656, 0.0557], ["Si", 0.334, 0.5007, 0.0556], ["Si", 0.4998, 0.8334, 0.0556], ["Si", 0.5, 0.3336, 0.0558], ["Si", 0.6665, 0.6671, 0.0554], ["Si", 0.8341, 0.0005, 0.055], ["Si", 0.6663, 0.1668, 0.0554], ["Si", 0.8339, 0.5, 0.0554], ["Si", 0.9994, 0.8331, 0.0554], ["Si", 0.9999, 0.3333, 0.0558], ["C", 0.1667, 0.5, 0.0696], ["C", 0.3333, 0.8333, 0.0696], ["C", 0.1667, 1.0, 0.0696], ["C", 0.3333, 0.3333, 0.0696], ["C", 0.5, 0.6667, 0.0696], ["C", 0.5, 0.1667, 0.0696], ["C", 0.6667, 0.5, 0.0696], ["C", 0.8333, 0.8333, 0.0696], ["C", 0.6667, 1.0, 0.0696], ["C", 0.8333, 0.3333, 0.0696], ["C", 0.0, 0.6667, 0.0696], ["C", 0.0, 0.1667, 0.0696], ["Si", 0.1667, 0.5, 0.1116], ["Si", 0.3333, 0.8333, 0.1116], ["Si", 0.1667, 1.0, 0.1116], ["Si", 0.3333, 0.3333, 0.1116], ["Si", 0.5, 0.6667, 0.1116], ["Si", 0.5, 0.1667, 0.1116], ["Si", 0.6667, 0.5, 0.1116], ["Si", 0.8333, 0.8333, 0.1116], ["Si", 0.6667, 1.0, 0.1116], ["Si", 0.8333, 0.3333, 0.1116], ["Si", 0.0, 0.6667, 0.1116], ["Si", 0.0, 0.1667, 0.1116], ["C", 0.1667, 0.6667, 0.1256], ["C", 0.3333, 0.0, 0.1256], ["C", 0.1667, 0.1667, 0.1256], ["C", 0.3333, 0.5, 0.1256], ["C", 0.5, 0.8333, 0.1256], ["C", 0.5, 0.3333, 0.1256], ["C", 0.6667, 0.6667, 0.1256], ["C", 0.8333, 0.0, 0.1256], ["C", 0.6667, 0.1667, 0.1256], ["C", 0.8333, 0.5, 0.1256], ["C", 0.0, 0.8333, 0.1256], ["C", 0.0, 0.3333, 0.1256], ["Si", 0.1667, 0.6667, 0.1674], ["Si", 0.3333, 0.0, 0.1674], ["Si", 0.1667, 0.1667, 0.1674], ["Si", 0.3333, 0.5, 0.1674], ["Si", 0.5, 0.8333, 0.1674], ["Si", 0.5, 0.3333, 0.1674], ["Si", 0.6667, 0.6667, 0.1674], ["Si", 0.8333, 0.0, 0.1674], ["Si", 0.6667, 0.1667, 0.1674], ["Si", 0.8333, 0.5, 0.1674], ["Si", 0.0, 0.8333, 0.1674], ["Si", 0.0, 0.3333, 0.1674], ["C", 1.0, 0.5, 0.1812], ["C", 0.1667, 0.8333, 0.1812], ["C", 0.0, 0.0, 0.1812], ["C", 0.1667, 0.3333, 0.1812], ["C", 0.3333, 0.6667, 0.1812], ["C", 0.3333, 0.1667, 0.1812], ["C", 0.5, 0.5, 0.1812], ["C", 0.6667, 0.8333, 0.1812], ["C", 0.5, 1.0, 0.1812], ["C", 0.6667, 0.3333, 0.1812], ["C", 0.8333, 0.6667, 0.1812], ["C", 0.8333, 0.1667, 0.1812], ["Si", 1.0, 0.5, 0.2232], ["Si", 0.1667, 0.8333, 0.2232], ["Si", 0.0, 0.0, 0.2232], ["Si", 0.1667, 0.3333, 0.2232], ["Si", 0.3333, 0.6667, 0.2232], ["Si", 0.3333, 0.1667, 0.2232], ["Si", 0.5, 0.5, 0.2232], ["Si", 0.6667, 0.8333, 0.2232], ["Si", 0.5, 1.0, 0.2232], ["Si", 0.6667, 0.3333, 0.2232], ["Si", 0.8333, 0.6667, 0.2232], ["Si", 0.8333, 0.1667, 0.2232], ["C", 0.1667, 0.6667, 0.2371], ["C", 0.3333, 0.0, 0.2371], ["C", 0.1667, 0.1667, 0.2371], ["C", 0.3333, 0.5, 0.2371], ["C", 0.5, 0.8333, 0.2371], ["C", 0.5, 0.3333, 0.2371], ["C", 0.6667, 0.6667, 0.2371], ["C", 0.8333, 0.0, 0.2371], ["C", 0.6667, 0.1667, 0.2371], ["C", 0.8333, 0.5, 0.2371], ["C", 0.0, 0.8333, 0.2371], ["C", 0.0, 0.3333, 0.2371], ["H", 0.1667, 0.6667, 0.2608], ["H", 0.3333, 0.0, 0.2608], ["H", 0.1667, 0.1667, 0.2608], ["H", 0.3333, 0.5, 0.2608], ["H", 0.5, 0.8333, 0.2608], ["H", 0.5, 0.3333, 0.2608], ["H", 0.6667, 0.6667, 0.2608], ["H", 0.8333, 0.0, 0.2608], ["H", 0.6667, 0.1667, 0.2608], ["H", 0.8333, 0.5, 0.2608], ["H", 0.0, 0.8333, 0.2608], ["H", 0.0, 0.3333, 0.2608], ["O", 0.8267, 0.1968, 0.8439], ["O", 0.8168, 0.6514, 0.9637], ["O", 0.6531, 0.4712, 0.7008], ["O", 0.144, 0.1401, 0.7507], ["Mg", 0.15, 0.3077, 0.7715], ["O", 0.6816, 0.5298, 0.9077], ["Mg", 0.2987, 0.4869, 0.6661], ["Ge", 0.2564, 0.1438, 0.722], ["O", 0.525, 0.6823, 0.8144], ["O", 0.6703, 0.7855, 0.903], ["O", 0.2112, 0.4135, 0.8144], ["O", 0.8421, 0.1683, 0.6428], ["O", 0.9634, 0.7783, 0.9081], ["O", 0.2727, 0.7304, 0.8069], ["Mg", 0.4489, 0.6359, 0.8918], ["O", 0.6859, 0.2707, 0.8007], ["Ge", 0.3065, 0.0063, 0.6682], ["Mg", 0.2204, 0.8609, 0.7702], ["O", 0.001, 0.1784, 0.696], ["O", 0.7989, 0.9973, 0.7417], ["O", 0.3364, 0.0402, 0.7381], ["O", 0.8326, 0.5089, 0.749], ["O", 0.5092, 0.1313, 0.8514], ["Ge", 0.299, 0.3666, 0.8416], ["Mg", 0.4764, 0.5295, 0.7284], ["O", 0.4502, 0.7971, 0.9192], ["O", 0.9343, 0.0043, 0.8799], ["Mg", 0.1598, 0.4784, 0.9411], ["Ge", 0.7151, 0.3727, 0.7224], ["Mg", 0.1148, 0.9306, 0.9346], ["O", 0.6226, 0.201, 0.7403], ["O", 0.3656, 0.3247, 0.7079], ["O", 0.1822, 0.0324, 0.6904], ["Mg", 0.8434, 0.5049, 0.6674], ["O", 0.305, 0.4957, 0.7513], ["O", 0.6634, 0.3457, 0.9632], ["Mg", 0.5524, 0.089, 0.7799], ["O", 0.1988, 0.1659, 0.9131], ["O", 0.3341, 0.6698, 0.6445], ["Ge", 0.6255, 0.8654, 0.7297], ["Mg", 0.8183, 0.4877, 0.7949], ["O", 0.8289, 0.1759, 0.964], ["O", 0.3187, 0.4603, 0.9184], ["O", 0.7158, 0.0652, 0.9124], ["O", 0.4886, 0.9842, 0.9632], ["O", 0.1928, 0.9413, 0.8478], ["O", 0.4929, 0.908, 0.7464], ["Ge", 0.4481, 0.7901, 0.8236], ["O", 0.0043, 0.6989, 0.8052], ["O", 0.1768, 0.3319, 0.9653], ["O", 0.6683, 0.8424, 0.9628], ["O", 0.9872, 0.6517, 0.6954], ["Mg", 0.5017, 0.8427, 0.6678], ["O", 0.8211, 0.3749, 0.912], ["Ge", 0.6688, 0.707, 0.7914], ["O", 0.9787, 0.1729, 0.7997], ["Mg", 0.4932, 0.3301, 0.6718], ["Mg", 0.8709, 0.5461, 0.8888], ["O", 0.4459, 0.4908, 0.8611], ["O", 0.3396, 0.8767, 0.6901], ["O", 0.4863, 0.4956, 0.647], ["Mg", 0.642, 0.5353, 0.8473], ["O", 0.336, 0.1914, 0.9622], ["O", 0.3439, 0.1611, 0.6429], ["O", 0.3564, 0.0243, 0.7956], ["Ge", 0.6771, 0.5008, 0.9448], ["O", 0.5829, 0.957, 0.809], ["Mg", 0.2584, 0.8274, 0.8753], ["O", 0.6279, 0.0061, 0.6987], ["O", 0.181, 0.8358, 0.9654], ["O", 0.669, 0.3364, 0.6441], ["O", 0.8102, 0.7282, 0.8566], ["O", 0.1877, 0.8522, 0.6439], ["O", 0.8083, 0.3275, 0.6961], ["O", 0.6217, 0.7096, 0.7539], ["O", 0.6547, 0.8272, 0.6436], ["O", 0.3303, 0.2373, 0.8255], ["Ge", 0.1009, 0.6348, 0.8256], ["O", 0.018, 0.3559, 0.7463], ["Ge", 0.4763, 0.0244, 0.7173], ["Mg", 0.6719, 0.1693, 0.6664], ["O", 0.8116, 0.6522, 0.6447], ["Ge", 0.9953, 0.1612, 0.6596], ["Ge", 0.8316, 0.2388, 0.9281], ["O", 0.8367, 0.872, 0.7993], ["Ge", 0.1692, 0.515, 0.7337], ["O", 0.4033, 0.7653, 0.8608], ["Ge", 0.0113, 0.3044, 0.8265], ["Ge", 0.6907, 0.2548, 0.8392], ["Mg", 0.1625, 0.6774, 0.672], ["Ge", 0.8413, 0.8141, 0.8912], ["O", 0.5074, 0.0038, 0.6422], ["O", 0.0092, 0.5222, 0.6437], ["O", 0.1184, 0.2802, 0.8604], ["Mg", 0.9766, 0.8346, 0.8299], ["O", 0.2095, 0.5457, 0.6962], ["O", 0.0136, 0.9944, 0.9621], ["Mg", 0.6679, 0.6789, 0.6671], ["O", 0.0834, 0.6399, 0.8637], ["O", 0.0107, 0.2809, 0.9154], ["O", 0.6793, 0.5574, 0.8024], ["Mg", 0.9523, 0.9652, 0.7588], ["Ge", 0.3368, 0.8406, 0.9442], ["Ge", 0.3471, 0.0819, 0.8308], ["O", 0.9892, 0.451, 0.814], ["O", 0.0119, 0.4907, 0.9633], ["Ge", 0.0574, 0.173, 0.8946], ["O", 0.7509, 0.4307, 0.8518], ["O", 0.9947, 0.013, 0.6426], ["Mg", 0.7878, 0.025, 0.8138], ["O", 0.146, 0.6648, 0.7466], ["O", 0.3096, 0.6716, 0.9637], ["O", 0.4837, 0.1474, 0.6872], ["O", 0.0221, 0.8278, 0.7505], ["O", 0.5594, 0.7234, 0.7007], ["Ge", 0.6349, 0.8947, 0.9286], ["Mg", 0.868, 0.197, 0.7219], ["Ge", 0.3008, 0.3141, 0.9407], ["O", 0.2688, 0.8939, 0.9146], ["O", 0.1531, 0.3184, 0.6428], ["O", 0.5071, 0.4865, 0.9621], ["Ge", 0.9888, 0.6698, 0.7331]]}, "structure_after_r2scan": {"lattice_angstrom": [[9.228, 5.328, 0.0], [-9.228, 5.328, 0.0], [0.0, 0.0, 45.132]], "sites_fractional": [["Si", 0.002, 0.5039, 0.6081], ["Si", 0.1697, 0.836, 0.6073], ["Si", 0.998, 0.9989, 0.6063], ["Si", 0.164, 0.33, 0.6056], ["Si", 0.3331, 0.6683, 0.6078], ["Si", 0.3346, 0.1642, 0.6067], ["Si", 0.4978, 0.4985, 0.6092], ["Si", 0.6646, 0.8326, 0.6076], ["Si", 0.5006, 0.9994, 0.6063], ["Si", 0.6678, 0.3346, 0.6079], ["Si", 0.8296, 0.6634, 0.6089], ["Si", 0.8336, 0.1663, 0.6057], ["C", 0.168, 0.6687, 0.5935], ["C", 0.3342, 1.0, 0.5925], ["C", 0.1674, 0.1651, 0.593], ["C", 0.3322, 0.4992, 0.5945], ["C", 0.4992, 0.8324, 0.593], ["C", 0.5001, 0.3343, 0.5943], ["C", 0.6642, 0.6648, 0.5943], ["C", 0.8317, 0.9988, 0.5928], ["C", 0.6674, 0.1678, 0.5935], ["C", 0.8336, 0.5001, 0.5938], ["C", 0.9988, 0.8315, 0.5948], ["C", 0.9999, 0.3346, 0.5932], ["Si", 0.167, 0.6672, 0.5517], ["Si", 0.3333, 0.9997, 0.5511], ["Si", 0.1669, 0.1662, 0.5512], ["Si", 0.3335, 0.5001, 0.5518], ["Si", 0.4996, 0.8329, 0.5514], ["Si", 0.5003, 0.3341, 0.5519], ["Si", 0.6659, 0.6658, 0.552], ["Si", 0.8325, 0.9993, 0.5512], ["Si", 0.667, 0.1671, 0.5514], ["Si", 0.8333, 0.5001, 0.5519], ["Si", 0.9994, 0.8324, 0.552], ["Si", 0.9998, 0.3339, 0.5513], ["C", 0.1667, 0.5, 0.5376], ["C", 0.3333, 0.8333, 0.5376], ["C", 0.1667, 1.0, 0.5376], ["C", 0.3333, 0.3333, 0.5376], ["C", 0.5, 0.6667, 0.5376], ["C", 0.5, 0.1667, 0.5376], ["C", 0.6667, 0.5, 0.5376], ["C", 0.8333, 0.8333, 0.5376], ["C", 0.6667, 1.0, 0.5376], ["C", 0.8333, 0.3333, 0.5376], ["C", 0.0, 0.6667, 0.5376], ["C", 0.0, 0.1667, 0.5376], ["Si", 0.1667, 0.5, 0.4956], ["Si", 0.3333, 0.8333, 0.4956], ["Si", 0.1667, 1.0, 0.4956], ["Si", 0.3333, 0.3333, 0.4956], ["Si", 0.5, 0.6667, 0.4956], ["Si", 0.5, 0.1667, 0.4956], ["Si", 0.6667, 0.5, 0.4956], ["Si", 0.8333, 0.8333, 0.4956], ["Si", 0.6667, 1.0, 0.4956], ["Si", 0.8333, 0.3333, 0.4956], ["Si", 0.0, 0.6667, 0.4956], ["Si", 0.0, 0.1667, 0.4956], ["C", 0.1667, 0.6667, 0.4817], ["C", 0.3333, 0.0, 0.4817], ["C", 0.1667, 0.1667, 0.4817], ["C", 0.3333, 0.5, 0.4817], ["C", 0.5, 0.8333, 0.4817], ["C", 0.5, 0.3333, 0.4817], ["C", 0.6667, 0.6667, 0.4817], ["C", 0.8333, 0.0, 0.4817], ["C", 0.6667, 0.1667, 0.4817], ["C", 0.8333, 0.5, 0.4817], ["C", 0.0, 0.8333, 0.4817], ["C", 0.0, 0.3333, 0.4817], ["Si", 0.1667, 0.6667, 0.4398], ["Si", 0.3333, 0.0, 0.4398], ["Si", 0.1667, 0.1667, 0.4398], ["Si", 0.3333, 0.5, 0.4398], ["Si", 0.5, 0.8333, 0.4398], ["Si", 0.5, 0.3333, 0.4398], ["Si", 0.6667, 0.6667, 0.4398], ["Si", 0.8333, 0.0, 0.4398], ["Si", 0.6667, 0.1667, 0.4398], ["Si", 0.8333, 0.5, 0.4398], ["Si", 0.0, 0.8333, 0.4398], ["Si", 0.0, 0.3333, 0.4398], ["C", 1.0, 0.5, 0.426], ["C", 0.1667, 0.8333, 0.426], ["C", 0.0, 0.0, 0.426], ["C", 0.1667, 0.3333, 0.426], ["C", 0.3333, 0.6667, 0.426], ["C", 0.3333, 0.1667, 0.426], ["C", 0.5, 0.5, 0.426], ["C", 0.6667, 0.8333, 0.426], ["C", 0.5, 1.0, 0.426], ["C", 0.6667, 0.3333, 0.426], ["C", 0.8333, 0.6667, 0.426], ["C", 0.8333, 0.1667, 0.426], ["Si", 1.0, 0.5, 0.384], ["Si", 0.1667, 0.8333, 0.384], ["Si", 0.0, 0.0, 0.384], ["Si", 0.1667, 0.3333, 0.384], ["Si", 0.3333, 0.6667, 0.384], ["Si", 0.3333, 0.1667, 0.384], ["Si", 0.5, 0.5, 0.384], ["Si", 0.6667, 0.8333, 0.384], ["Si", 0.5, 1.0, 0.384], ["Si", 0.6667, 0.3333, 0.384], ["Si", 0.8333, 0.6667, 0.384], ["Si", 0.8333, 0.1667, 0.384], ["C", 0.1667, 0.6667, 0.3701], ["C", 0.3333, 0.0, 0.3701], ["C", 0.1667, 0.1667, 0.3701], ["C", 0.3333, 0.5, 0.3701], ["C", 0.5, 0.8333, 0.3701], ["C", 0.5, 0.3333, 0.3701], ["C", 0.6667, 0.6667, 0.3701], ["C", 0.8333, 0.0, 0.3701], ["C", 0.6667, 0.1667, 0.3701], ["C", 0.8333, 0.5, 0.3701], ["C", 0.0, 0.8333, 0.3701], ["C", 0.0, 0.3333, 0.3701], ["H", 0.1667, 0.6667, 0.3464], ["H", 0.3333, 0.0, 0.3464], ["H", 0.1667, 0.1667, 0.3464], ["H", 0.3333, 0.5, 0.3464], ["H", 0.5, 0.8333, 0.3464], ["H", 0.5, 0.3333, 0.3464], ["H", 0.6667, 0.6667, 0.3464], ["H", 0.8333, 0.0, 0.3464], ["H", 0.6667, 0.1667, 0.3464], ["H", 0.8333, 0.5, 0.3464], ["H", 0.0, 0.8333, 0.3464], ["H", 0.0, 0.3333, 0.3464], ["Si", 0.0013, 0.4985, 0.9985], ["Si", 0.1665, 0.832, 0.0016], ["Si", 0.0012, 0.9978, 0.9972], ["Si", 0.1657, 0.3292, 0.002], ["Si", 0.3286, 0.6671, 0.0005], ["Si", 0.3338, 0.1712, 0.9995], ["Si", 0.5017, 0.4996, 0.9999], ["Si", 0.6672, 0.8366, 0.9993], ["Si", 0.4984, 0.999, 0.9999], ["Si", 0.6668, 0.335, 0.9999], ["Si", 0.8327, 0.6645, 1.0], ["Si", 0.8342, 0.1691, 0.9999], ["C", 0.1647, 0.6654, 0.0149], ["C", 0.3341, 0.0034, 0.0135], ["C", 0.166, 0.1641, 0.0141], ["C", 0.3344, 0.501, 0.013], ["C", 0.499, 0.8327, 0.0136], ["C", 0.5005, 0.3343, 0.0142], ["C", 0.6662, 0.6683, 0.0131], ["C", 0.8347, 0.0012, 0.0127], ["C", 0.6652, 0.1667, 0.0129], ["C", 0.8344, 0.499, 0.0137], ["C", 0.9986, 0.8315, 0.0134], ["C", 0.0006, 0.3327, 0.0142], ["Si", 0.1656, 0.6659, 0.056], ["Si", 0.3337, 0.0013, 0.0556], ["Si", 0.166, 0.1654, 0.0557], ["Si", 0.334, 0.5006, 0.0556], ["Si", 0.4998, 0.8331, 0.0556], ["Si", 0.5, 0.3333, 0.0558], ["Si", 0.6664, 0.6669, 0.0554], ["Si", 0.8341, 0.0003, 0.055], ["Si", 0.6661, 0.1666, 0.0554], ["Si", 0.8341, 0.4999, 0.0554], ["Si", 0.9994, 0.8328, 0.0554], ["Si", 0.9998, 0.333, 0.0558], ["C", 0.1667, 0.5, 0.0696], ["C", 0.3333, 0.8333, 0.0696], ["C", 0.1667, 1.0, 0.0696], ["C", 0.3333, 0.3333, 0.0696], ["C", 0.5, 0.6667, 0.0696], ["C", 0.5, 0.1667, 0.0696], ["C", 0.6667, 0.5, 0.0696], ["C", 0.8333, 0.8333, 0.0696], ["C", 0.6667, 1.0, 0.0696], ["C", 0.8333, 0.3333, 0.0696], ["C", 0.0, 0.6667, 0.0696], ["C", 0.0, 0.1667, 0.0696], ["Si", 0.1667, 0.5, 0.1116], ["Si", 0.3333, 0.8333, 0.1116], ["Si", 0.1667, 1.0, 0.1116], ["Si", 0.3333, 0.3333, 0.1116], ["Si", 0.5, 0.6667, 0.1116], ["Si", 0.5, 0.1667, 0.1116], ["Si", 0.6667, 0.5, 0.1116], ["Si", 0.8333, 0.8333, 0.1116], ["Si", 0.6667, 1.0, 0.1116], ["Si", 0.8333, 0.3333, 0.1116], ["Si", 0.0, 0.6667, 0.1116], ["Si", 0.0, 0.1667, 0.1116], ["C", 0.1667, 0.6667, 0.1256], ["C", 0.3333, 0.0, 0.1256], ["C", 0.1667, 0.1667, 0.1256], ["C", 0.3333, 0.5, 0.1256], ["C", 0.5, 0.8333, 0.1256], ["C", 0.5, 0.3333, 0.1256], ["C", 0.6667, 0.6667, 0.1256], ["C", 0.8333, 0.0, 0.1256], ["C", 0.6667, 0.1667, 0.1256], ["C", 0.8333, 0.5, 0.1256], ["C", 0.0, 0.8333, 0.1256], ["C", 0.0, 0.3333, 0.1256], ["Si", 0.1667, 0.6667, 0.1674], ["Si", 0.3333, 0.0, 0.1674], ["Si", 0.1667, 0.1667, 0.1674], ["Si", 0.3333, 0.5, 0.1674], ["Si", 0.5, 0.8333, 0.1674], ["Si", 0.5, 0.3333, 0.1674], ["Si", 0.6667, 0.6667, 0.1674], ["Si", 0.8333, 0.0, 0.1674], ["Si", 0.6667, 0.1667, 0.1674], ["Si", 0.8333, 0.5, 0.1674], ["Si", 0.0, 0.8333, 0.1674], ["Si", 0.0, 0.3333, 0.1674], ["C", 1.0, 0.5, 0.1812], ["C", 0.1667, 0.8333, 0.1812], ["C", 0.0, 0.0, 0.1812], ["C", 0.1667, 0.3333, 0.1812], ["C", 0.3333, 0.6667, 0.1812], ["C", 0.3333, 0.1667, 0.1812], ["C", 0.5, 0.5, 0.1812], ["C", 0.6667, 0.8333, 0.1812], ["C", 0.5, 1.0, 0.1812], ["C", 0.6667, 0.3333, 0.1812], ["C", 0.8333, 0.6667, 0.1812], ["C", 0.8333, 0.1667, 0.1812], ["Si", 1.0, 0.5, 0.2232], ["Si", 0.1667, 0.8333, 0.2232], ["Si", 0.0, 0.0, 0.2232], ["Si", 0.1667, 0.3333, 0.2232], ["Si", 0.3333, 0.6667, 0.2232], ["Si", 0.3333, 0.1667, 0.2232], ["Si", 0.5, 0.5, 0.2232], ["Si", 0.6667, 0.8333, 0.2232], ["Si", 0.5, 1.0, 0.2232], ["Si", 0.6667, 0.3333, 0.2232], ["Si", 0.8333, 0.6667, 0.2232], ["Si", 0.8333, 0.1667, 0.2232], ["C", 0.1667, 0.6667, 0.2371], ["C", 0.3333, 0.0, 0.2371], ["C", 0.1667, 0.1667, 0.2371], ["C", 0.3333, 0.5, 0.2371], ["C", 0.5, 0.8333, 0.2371], ["C", 0.5, 0.3333, 0.2371], ["C", 0.6667, 0.6667, 0.2371], ["C", 0.8333, 0.0, 0.2371], ["C", 0.6667, 0.1667, 0.2371], ["C", 0.8333, 0.5, 0.2371], ["C", 0.0, 0.8333, 0.2371], ["C", 0.0, 0.3333, 0.2371], ["H", 0.1667, 0.6667, 0.2608], ["H", 0.3333, 0.0, 0.2608], ["H", 0.1667, 0.1667, 0.2608], ["H", 0.3333, 0.5, 0.2608], ["H", 0.5, 0.8333, 0.2608], ["H", 0.5, 0.3333, 0.2608], ["H", 0.6667, 0.6667, 0.2608], ["H", 0.8333, 0.0, 0.2608], ["H", 0.6667, 0.1667, 0.2608], ["H", 0.8333, 0.5, 0.2608], ["H", 0.0, 0.8333, 0.2608], ["H", 0.0, 0.3333, 0.2608], ["O", 0.8326, 0.1923, 0.8448], ["O", 0.8167, 0.6504, 0.9637], ["O", 0.6506, 0.4644, 0.7027], ["O", 0.1441, 0.13, 0.7506], ["Mg", 0.1528, 0.299, 0.7714], ["O", 0.683, 0.5271, 0.908], ["Mg", 0.3008, 0.485, 0.6657], ["Ge", 0.2557, 0.1349, 0.7217], ["O", 0.5249, 0.6735, 0.8139], ["O", 0.6723, 0.785, 0.9032], ["O", 0.2157, 0.4048, 0.8141], ["O", 0.8421, 0.1665, 0.6431], ["O", 0.9651, 0.7761, 0.9079], ["O", 0.2753, 0.7269, 0.8072], ["Mg", 0.4518, 0.6312, 0.8925], ["O", 0.6937, 0.2652, 0.8014], ["Ge", 0.31, 0.0015, 0.6678], ["Mg", 0.2324, 0.8584, 0.7693], ["O", 0.0017, 0.1715, 0.6959], ["O", 0.8009, 0.9896, 0.7415], ["O", 0.3376, 0.0335, 0.7382], ["O", 0.8364, 0.5007, 0.7497], ["O", 0.5157, 0.127, 0.8518], ["Ge", 0.3039, 0.3619, 0.8418], ["Mg", 0.484, 0.5208, 0.7282], ["O", 0.4505, 0.7954, 0.9191], ["O", 0.9375, 0.0026, 0.8799], ["Mg", 0.1603, 0.477, 0.9415], ["Ge", 0.7173, 0.3668, 0.7231], ["Mg", 0.1147, 0.9272, 0.9351], ["O", 0.6238, 0.195, 0.7408], ["O", 0.365, 0.3154, 0.708], ["O", 0.183, 0.0228, 0.6903], ["Mg", 0.845, 0.5012, 0.6673], ["O", 0.3105, 0.4874, 0.7509], ["O", 0.6642, 0.3445, 0.9632], ["Mg", 0.5624, 0.0842, 0.7804], ["O", 0.2012, 0.1649, 0.9135], ["O", 0.3342, 0.6669, 0.6445], ["Ge", 0.6268, 0.8584, 0.7297], ["Mg", 0.8215, 0.4817, 0.796], ["O", 0.8293, 0.1725, 0.964], ["O", 0.3189, 0.4574, 0.9184], ["O", 0.7168, 0.0627, 0.9125], ["O", 0.4888, 0.9823, 0.9632], ["O", 0.2, 0.9364, 0.8473], ["O", 0.4953, 0.9021, 0.7467], ["Ge", 0.451, 0.7833, 0.8234], ["O", 0.0012, 0.6876, 0.8068], ["O", 0.1766, 0.33, 0.9653], ["O", 0.6673, 0.839, 0.9628], ["O", 0.9877, 0.6434, 0.6963], ["Mg", 0.5019, 0.8392, 0.6676], ["O", 0.8211, 0.3704, 0.9117], ["Ge", 0.6707, 0.6997, 0.7914], ["O", 0.9815, 0.1641, 0.8006], ["Mg", 0.4946, 0.3251, 0.6718], ["Mg", 0.8742, 0.5444, 0.8898], ["O", 0.4496, 0.4869, 0.8615], ["O", 0.3413, 0.8714, 0.6903], ["O", 0.4871, 0.493, 0.6471], ["Mg", 0.6453, 0.5302, 0.8477], ["O", 0.3361, 0.1893, 0.9624], ["O", 0.345, 0.1577, 0.6431], ["O", 0.3661, 0.0216, 0.7955], ["Ge", 0.6769, 0.4992, 0.9453], ["O", 0.589, 0.9506, 0.8097], ["Mg", 0.2661, 0.8256, 0.8757], ["O", 0.6289, 0.0002, 0.6989], ["O", 0.1818, 0.8344, 0.9655], ["O", 0.6693, 0.3337, 0.6445], ["O", 0.8105, 0.7265, 0.8567], ["O", 0.1886, 0.8478, 0.6439], ["O", 0.809, 0.3225, 0.6964], ["O", 0.6255, 0.7035, 0.7537], ["O", 0.6552, 0.8268, 0.6435], ["O", 0.3378, 0.2335, 0.8261], ["Ge", 0.1048, 0.6299, 0.8264], ["O", 0.0225, 0.3486, 0.7465], ["Ge", 0.478, 0.0188, 0.7175], ["Mg", 0.672, 0.1654, 0.6664], ["O", 0.8117, 0.6486, 0.6449], ["Ge", 0.9958, 0.159, 0.6594], ["Ge", 0.832, 0.2361, 0.9285], ["O", 0.8382, 0.8641, 0.7994], ["Ge", 0.1743, 0.5076, 0.7338], ["O", 0.4066, 0.7581, 0.8607], ["Ge", 0.0172, 0.2981, 0.827], ["Ge", 0.6978, 0.2507, 0.8401], ["Mg", 0.1631, 0.6724, 0.6719], ["Ge", 0.8421, 0.8119, 0.8914], ["O", 0.5047, 0.0009, 0.6424], ["O", 0.0095, 0.5189, 0.6438], ["O", 0.1236, 0.2769, 0.8607], ["Mg", 0.9804, 0.8289, 0.8305], ["O", 0.2114, 0.541, 0.6962], ["O", 0.013, 0.9922, 0.962], ["Mg", 0.6688, 0.6785, 0.6663], ["O", 0.0897, 0.6377, 0.8646], ["O", 0.0109, 0.2785, 0.9153], ["O", 0.6799, 0.5495, 0.8025], ["Mg", 0.9527, 0.9553, 0.7589], ["Ge", 0.3366, 0.8382, 0.9446], ["Ge", 0.3547, 0.0778, 0.8307], ["O", 0.9961, 0.4455, 0.8153], ["O", 0.0109, 0.4885, 0.9632], ["Ge", 0.0596, 0.1709, 0.8952], ["O", 0.7566, 0.4278, 0.8518], ["O", 0.9947, 0.011, 0.6426], ["Mg", 0.793, 0.0161, 0.8162], ["O", 0.1506, 0.6569, 0.7471], ["O", 0.3101, 0.6698, 0.9638], ["O", 0.4852, 0.1425, 0.6875], ["O", 0.0263, 0.8192, 0.7514], ["O", 0.5614, 0.7177, 0.7007], ["Ge", 0.6344, 0.8928, 0.9289], ["Mg", 0.8707, 0.1905, 0.722], ["Ge", 0.3022, 0.313, 0.9413], ["O", 0.2676, 0.8893, 0.9148], ["O", 0.1528, 0.3169, 0.6429], ["O", 0.5068, 0.4845, 0.9621], ["Ge", 0.9928, 0.6613, 0.7339]]}, "definitions": "The barrier for holes is the channel's valence edge less the insulator's, and that for electrons is the insulator's conduction edge less the channel's. By our own rule, the glass's valence edge passes over one filled level for every 20 anions, which in oxides usually puts it 0.2 to 0.7 eV under the highest, and with nitrogen can put it further. Its conduction edge passes over up to as many empty levels that are spread over fewer than ten atoms.", "run_times": ["r²SCAN and HSE06 on the channel's crystal (8 atoms): 8 s on 16 vCPUs (Intel Xeon).", "melt, quench and vibrations of the glass with PET-MAD, 6 runs (120 atoms): 2,277 to 2,876 s each on 4 vCPUs (AMD EPYC).", "r²SCAN relaxation of the glass in the DFT code, 6 runs (120 atoms): 166 to 656 s each on 16 vCPUs (AMD EPYC, Intel Xeon).", "levels of the glass in the DFT code, once with HSE06 and twice with dielectric-dependent PBE0, 6 runs (120 atoms): 335 to 704 s each on 16 vCPUs (AMD EPYC).", "melt and quench of the insulator on the channel with PET-MAD, 10 runs (290 atoms): 1,160 to 1,553 s each on 16 vCPUs (AMD EPYC).", "r²SCAN relaxation of the stack in the DFT code, 10 runs (386 atoms): 234 to 552 s each on 16 vCPUs (Intel Xeon)."]}